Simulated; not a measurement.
{"material": "amorphous Ga₀.₉Hf₀.₁O₁.₅₅ on GaN", "family": "amorphous insulators on GaN and silicon carbide", "design": {"channel": "GaN", "host": "Ga", "guest": "Hf", "share": 0.1, "nitrogen": 0}, "what": "one periodic stack of amorphous Ga₀.₉Hf₀.₁O₁.₅₅ and GaN(0001), with two interfaces", "formula": "Ga164Hf5H18N120O85", "method": "Quenched from the melt with the learned potential PET-MAD, and partly relaxed in r²SCAN with the channel's inner planes held. The barriers use this stack's line-up, HSE06 edges for the channel, and dielectric-dependent PBE0 edges for the vibrating glass. The channel is two mirrored halves, whose backs are capped with hydrogen and face each other across a gap.", "check_against_measurements": {"summary": "Barriers for holes were compared with 18 photoemission values from three groups, mostly of simple oxides on GaN. A change of insulator within one group's values was 0.63 eV off, against 1.03 eV for predicting no change, but among the metal oxides alone it was hardly better than predicting no change. Barriers for electrons failed the same check (1.6 eV off, no better than no change), and oxynitrides, the interface's own dipole and the other properties are unchecked.", "properties": {"barrier for holes": {"bar": "missed, with an error in a change of 0.63 eV, where 0.5 was allowed and predicting no change gives 1.03", "least_change_taken_as_resolved": "0.65 eV"}}, "failed": {"barrier for electrons": "an error in a change of 1.63 eV, against a bar of 0.50 and 1.60 for predicting no change"}}, "known_limit": "Against 12 measured cases on GaN and SiC, ten of this method's conduction edges were within about 0.8 eV, as often high as low. MgO's was about 3 eV too low, and that of an oxide of Al and Ti 1.5 eV too high. So a change in the barrier for electrons between insulators was no better than predicting none.", "caveats": ["By our own rule, a cell is partly crystallised if its cations' strongest Bragg peak is over half a perfect crystal's. Glassy ones have 0.15 to 0.4 of it, and some lie between.", "The hybrid's gaps of these glasses can miss those of real films by about 2 eV either way. Silica's is 9.9 eV against a measured 8.9 (Afanas'ev and Stesmans, 2000), and MgO's barriers on GaN are 2.3 eV for holes and 0.1 for electrons, against a measured 1.2 and 2.8 (Supardan and colleagues, 2019)."], "against_photoemission": "This very pair wasn't compared. In the check's Ga₂O₃ on GaN, the insulator's conduction edge over the channel's valence edge is 0.38 eV below one group's measured value, and the barrier for holes is within 0.1 eV of one group's measured value. This design may miss by another amount.", "quench_ps": 13.8, "partly_crystallised": false, "strongest_bragg_peak_of_the_cations": 0.224, "barriers_ev": {"electrons": 0.638, "holes": 1.08}, "r2scan_gap_at_one_k_point_ev": 2.265, "largest_force_left_ev_angstrom": 0.075, "structure_from_learned_potential": {"lattice_angstrom": [[9.567, 5.524, 0.0], [-9.567, 5.524, 0.0], [0.0, 0.0, 48.115]], "sites_fractional": [["Ga", 0.0012, 0.5022, 0.5831], ["Ga", 0.1717, 0.8352, 0.5839], ["Ga", 0.0005, 0.0019, 0.5812], ["Ga", 0.1689, 0.3366, 0.5825], ["Ga", 0.3348, 0.6693, 0.5817], ["Ga", 0.3407, 0.1697, 0.5841], ["Ga", 0.4974, 0.5009, 0.583], ["Ga", 0.6638, 0.8339, 0.5806], ["Ga", 0.4998, 0.9985, 0.583], ["Ga", 0.6671, 0.3336, 0.5842], ["Ga", 0.8343, 0.6654, 0.5816], ["Ga", 0.8305, 0.1682, 0.5827], ["N", 0.1668, 0.6673, 0.5693], ["N", 0.3354, 0.0023, 0.5696], ["N", 0.1713, 0.1686, 0.5706], ["N", 0.3325, 0.5014, 0.569], ["N", 0.4994, 0.8347, 0.5683], ["N", 0.5034, 0.3367, 0.5699], ["N", 0.6662, 0.6659, 0.5694], ["N", 0.8327, 0.0027, 0.5688], ["N", 0.6651, 0.1674, 0.57], ["N", 0.8328, 0.4985, 0.5696], ["N", 0.003, 0.8348, 0.5701], ["N", 0.9996, 0.3341, 0.5699], ["Ga", 0.1664, 0.6668, 0.5291], ["Ga", 0.3336, 0.0003, 0.5294], ["Ga", 0.1682, 0.1672, 0.5295], ["Ga", 0.3334, 0.5003, 0.5288], ["Ga", 0.4995, 0.8336, 0.5284], ["Ga", 0.5006, 0.3336, 0.5295], ["Ga", 0.6662, 0.6659, 0.529], ["Ga", 0.8331, 0.0007, 0.5286], ["Ga", 0.6663, 0.1669, 0.5294], ["Ga", 0.8328, 0.499, 0.5292], ["Ga", 0.0011, 0.8334, 0.5292], ["Ga", 0.0001, 0.3337, 0.5293], ["N", 0.0, 0.5, 0.5159], ["N", 0.1667, 0.8333, 0.5159], ["N", 0.0, 0.0, 0.5159], ["N", 0.1667, 0.3333, 0.5159], ["N", 0.3333, 0.6667, 0.5159], ["N", 0.3333, 0.1667, 0.5159], ["N", 0.5, 0.5, 0.5159], ["N", 0.6667, 0.8333, 0.5159], ["N", 0.5, 0.0, 0.5159], ["N", 0.6667, 0.3333, 0.5159], ["N", 0.8333, 0.6667, 0.5159], ["N", 0.8333, 0.1667, 0.5159], ["Ga", 0.0, 0.5, 0.4752], ["Ga", 0.1667, 0.8333, 0.4752], ["Ga", 0.0, 0.0, 0.4752], ["Ga", 0.1667, 0.3333, 0.4752], ["Ga", 0.3333, 0.6667, 0.4752], ["Ga", 0.3333, 0.1667, 0.4752], ["Ga", 0.5, 0.5, 0.4752], ["Ga", 0.6667, 0.8333, 0.4752], ["Ga", 0.5, 0.0, 0.4752], ["Ga", 0.6667, 0.3333, 0.4752], ["Ga", 0.8333, 0.6667, 0.4752], ["Ga", 0.8333, 0.1667, 0.4752], ["N", 0.1667, 0.6667, 0.4619], ["N", 0.3333, 1.0, 0.4619], ["N", 0.1667, 0.1667, 0.4619], ["N", 0.3333, 0.5, 0.4619], ["N", 0.5, 0.8333, 0.4619], ["N", 0.5, 0.3333, 0.4619], ["N", 0.6667, 0.6667, 0.4619], ["N", 0.8333, 1.0, 0.4619], ["N", 0.6667, 0.1667, 0.4619], ["N", 0.8333, 0.5, 0.4619], ["N", 0.0, 0.8333, 0.4619], ["N", 1.0, 0.3333, 0.4619], ["Ga", 0.1667, 0.6667, 0.4212], ["Ga", 0.3333, 1.0, 0.4212], ["Ga", 0.1667, 0.1667, 0.4212], ["Ga", 0.3333, 0.5, 0.4212], ["Ga", 0.5, 0.8333, 0.4212], ["Ga", 0.5, 0.3333, 0.4212], ["Ga", 0.6667, 0.6667, 0.4212], ["Ga", 0.8333, 1.0, 0.4212], ["Ga", 0.6667, 0.1667, 0.4212], ["Ga", 0.8333, 0.5, 0.4212], ["Ga", 0.0, 0.8333, 0.4212], ["Ga", 1.0, 0.3333, 0.4212], ["N", 0.0, 0.5, 0.4079], ["N", 0.1667, 0.8333, 0.4079], ["N", 0.0, 0.0, 0.4079], ["N", 0.1667, 0.3333, 0.4079], ["N", 0.3333, 0.6667, 0.4079], ["N", 0.3333, 0.1667, 0.4079], ["N", 0.5, 0.5, 0.4079], ["N", 0.6667, 0.8333, 0.4079], ["N", 0.5, 0.0, 0.4079], ["N", 0.6667, 0.3333, 0.4079], ["N", 0.8333, 0.6667, 0.4079], ["N", 0.8333, 0.1667, 0.4079], ["Ga", 0.0, 0.5, 0.3672], ["Ga", 0.1667, 0.8333, 0.3672], ["Ga", 0.0, 0.0, 0.3672], ["Ga", 0.1667, 0.3333, 0.3672], ["Ga", 0.3333, 0.6667, 0.3672], ["Ga", 0.3333, 0.1667, 0.3672], ["Ga", 0.5, 0.5, 0.3672], ["Ga", 0.6667, 0.8333, 0.3672], ["Ga", 0.5, 0.0, 0.3672], ["Ga", 0.6667, 0.3333, 0.3672], ["Ga", 0.8333, 0.6667, 0.3672], ["Ga", 0.8333, 0.1667, 0.3672], ["N", 0.1667, 0.6667, 0.3539], ["N", 0.3333, 1.0, 0.3539], ["N", 0.1667, 0.1667, 0.3539], ["N", 0.3333, 0.5, 0.3539], ["N", 0.5, 0.8333, 0.3539], ["N", 0.5, 0.3333, 0.3539], ["N", 0.6667, 0.6667, 0.3539], ["N", 0.8333, 1.0, 0.3539], ["N", 0.6667, 0.1667, 0.3539], ["N", 0.8333, 0.5, 0.3539], ["N", 0.0, 0.8333, 0.3539], ["N", 1.0, 0.3333, 0.3539], ["H", 0.3333, 1.0, 0.3327], ["H", 0.1667, 0.1667, 0.3327], ["H", 0.3333, 0.5, 0.3327], ["H", 0.5, 0.8333, 0.3327], ["H", 0.6667, 0.6667, 0.3327], ["H", 0.6667, 0.1667, 0.3327], ["H", 0.8333, 0.5, 0.3327], ["H", 0.0, 0.8333, 0.3327], ["H", 1.0, 0.3333, 0.3327], ["Ga", 0.999, 0.4947, 0.0016], ["Ga", 0.1657, 0.8314, 0.0062], ["Ga", 1.0, 0.9972, 0.9992], ["Ga", 0.1659, 0.3282, 0.0025], ["Ga", 0.3375, 0.6655, 0.0009], ["Ga", 0.332, 0.1663, 0.9995], ["Ga", 0.5, 0.4963, 0.9988], ["Ga", 0.6648, 0.8272, 0.9993], ["Ga", 0.4993, 0.9984, 0.9984], ["Ga", 0.667, 0.3318, 0.0005], ["Ga", 0.8344, 0.661, 0.997], ["Ga", 0.8262, 0.1577, 1.0], ["N", 0.168, 0.6641, 0.0133], ["N", 0.3331, 0.9982, 0.0131], ["N", 0.1655, 0.1621, 0.0143], ["N", 0.3345, 0.4971, 0.0137], ["N", 0.5001, 0.8322, 0.0135], ["N", 0.501, 0.3327, 0.0136], ["N", 0.6685, 0.6623, 0.0121], ["N", 0.8304, 0.9934, 0.0133], ["N", 0.6648, 0.1646, 0.0133], ["N", 0.8347, 0.4976, 0.0137], ["N", 0.9977, 0.8296, 0.0129], ["N", 0.9947, 0.326, 0.014], ["Ga", 0.1671, 0.6651, 0.0547], ["Ga", 0.3353, 0.0016, 0.0542], ["Ga", 0.1666, 0.1656, 0.0541], ["Ga", 0.3345, 0.4997, 0.0541], ["Ga", 0.5009, 0.834, 0.0537], ["Ga", 0.5002, 0.3337, 0.0537], ["Ga", 0.6671, 0.6659, 0.053], ["Ga", 0.8328, 0.9991, 0.0536], ["Ga", 0.6668, 0.1668, 0.0537], ["Ga", 0.833, 0.5, 0.0538], ["Ga", 0.9975, 0.8328, 0.0541], ["Ga", 0.9987, 0.3316, 0.0542], ["N", 0.0, 0.5, 0.0673], ["N", 0.1667, 0.8333, 0.0673], ["N", 0.0, 0.0, 0.0673], ["N", 0.1667, 0.3333, 0.0673], ["N", 0.3333, 0.6667, 0.0673], ["N", 0.3333, 0.1667, 0.0673], ["N", 0.5, 0.5, 0.0673], ["N", 0.6667, 0.8333, 0.0673], ["N", 0.5, 0.0, 0.0673], ["N", 0.6667, 0.3333, 0.0673], ["N", 0.8333, 0.6667, 0.0673], ["N", 0.8333, 0.1667, 0.0673], ["Ga", 0.0, 0.5, 0.108], ["Ga", 0.1667, 0.8333, 0.108], ["Ga", 0.0, 0.0, 0.108], ["Ga", 0.1667, 0.3333, 0.108], ["Ga", 0.3333, 0.6667, 0.108], ["Ga", 0.3333, 0.1667, 0.108], ["Ga", 0.5, 0.5, 0.108], ["Ga", 0.6667, 0.8333, 0.108], ["Ga", 0.5, 0.0, 0.108], ["Ga", 0.6667, 0.3333, 0.108], ["Ga", 0.8333, 0.6667, 0.108], ["Ga", 0.8333, 0.1667, 0.108], ["N", 0.1667, 0.6667, 0.1213], ["N", 0.3333, 1.0, 0.1213], ["N", 0.1667, 0.1667, 0.1213], ["N", 0.3333, 0.5, 0.1213], ["N", 0.5, 0.8333, 0.1213], ["N", 0.5, 0.3333, 0.1213], ["N", 0.6667, 0.6667, 0.1213], ["N", 0.8333, 1.0, 0.1213], ["N", 0.6667, 0.1667, 0.1213], ["N", 0.8333, 0.5, 0.1213], ["N", 0.0, 0.8333, 0.1213], ["N", 1.0, 0.3333, 0.1213], ["Ga", 0.1667, 0.6667, 0.1619], ["Ga", 0.3333, 1.0, 0.1619], ["Ga", 0.1667, 0.1667, 0.1619], ["Ga", 0.3333, 0.5, 0.1619], ["Ga", 0.5, 0.8333, 0.1619], ["Ga", 0.5, 0.3333, 0.1619], ["Ga", 0.6667, 0.6667, 0.1619], ["Ga", 0.8333, 1.0, 0.1619], ["Ga", 0.6667, 0.1667, 0.1619], ["Ga", 0.8333, 0.5, 0.1619], ["Ga", 0.0, 0.8333, 0.1619], ["Ga", 1.0, 0.3333, 0.1619], ["N", 0.0, 0.5, 0.1752], ["N", 0.1667, 0.8333, 0.1752], ["N", 0.0, 0.0, 0.1752], ["N", 0.1667, 0.3333, 0.1752], ["N", 0.3333, 0.6667, 0.1752], ["N", 0.3333, 0.1667, 0.1752], ["N", 0.5, 0.5, 0.1752], ["N", 0.6667, 0.8333, 0.1752], ["N", 0.5, 0.0, 0.1752], ["N", 0.6667, 0.3333, 0.1752], ["N", 0.8333, 0.6667, 0.1752], ["N", 0.8333, 0.1667, 0.1752], ["Ga", 0.0, 0.5, 0.2159], ["Ga", 0.1667, 0.8333, 0.2159], ["Ga", 0.0, 0.0, 0.2159], ["Ga", 0.1667, 0.3333, 0.2159], ["Ga", 0.3333, 0.6667, 0.2159], ["Ga", 0.3333, 0.1667, 0.2159], ["Ga", 0.5, 0.5, 0.2159], ["Ga", 0.6667, 0.8333, 0.2159], ["Ga", 0.5, 0.0, 0.2159], ["Ga", 0.6667, 0.3333, 0.2159], ["Ga", 0.8333, 0.6667, 0.2159], ["Ga", 0.8333, 0.1667, 0.2159], ["N", 0.1667, 0.6667, 0.2292], ["N", 0.3333, 1.0, 0.2292], ["N", 0.1667, 0.1667, 0.2292], ["N", 0.3333, 0.5, 0.2292], ["N", 0.5, 0.8333, 0.2292], ["N", 0.5, 0.3333, 0.2292], ["N", 0.6667, 0.6667, 0.2292], ["N", 0.8333, 1.0, 0.2292], ["N", 0.6667, 0.1667, 0.2292], ["N", 0.8333, 0.5, 0.2292], ["N", 0.0, 0.8333, 0.2292], ["N", 1.0, 0.3333, 0.2292], ["H", 0.3333, 1.0, 0.2504], ["H", 0.1667, 0.1667, 0.2504], ["H", 0.3333, 0.5, 0.2504], ["H", 0.5, 0.8333, 0.2504], ["H", 0.6667, 0.6667, 0.2504], ["H", 0.6667, 0.1667, 0.2504], ["H", 0.8333, 0.5, 0.2504], ["H", 0.0, 0.8333, 0.2504], ["H", 1.0, 0.3333, 0.2504], ["O", 0.7786, 0.13, 0.7728], ["Ga", 0.8509, 0.1518, 0.7359], ["Hf", 0.852, 0.5237, 0.648], ["O", 0.8137, 0.1233, 0.9609], ["O", 0.8113, 0.3458, 0.6692], ["O", 0.8651, 0.4385, 0.9119], ["O", 0.8516, 0.9327, 0.8057], ["O", 0.0019, 0.2354, 0.9169], ["O", 0.7459, 0.2182, 0.8257], ["O", 0.3665, 0.8179, 0.7647], ["O", 0.6293, 0.8083, 0.9614], ["O", 0.8364, 0.1824, 0.622], ["Ga", 0.4887, 0.3442, 0.6422], ["O", 0.2233, 0.0106, 0.6672], ["Ga", 0.1979, 0.155, 0.68], ["O", 0.3452, 0.1827, 0.9627], ["O", 0.0013, 0.1251, 0.67], ["Ga", 0.4106, 0.2008, 0.8021], ["O", 0.8627, 0.6515, 0.9603], ["Ga", 0.5406, 0.5091, 0.806], ["Ga", 0.6334, 0.8096, 0.7272], ["O", 0.6911, 0.1495, 0.7167], ["O", 0.4919, 0.1269, 0.7769], ["Ga", 0.3637, 0.9729, 0.7534], ["O", 0.0213, 0.7505, 0.8052], ["Ga", 0.8483, 0.495, 0.9459], ["O", 0.5383, 0.9364, 0.8112], ["Ga", 0.4041, 0.9088, 0.8386], ["Ga", 0.3586, 0.0068, 0.6424], ["Ga", 0.5313, 0.0123, 0.6968], ["O", 0.1759, 0.6746, 0.7143], ["Ga", 0.3806, 0.6081, 0.8374], ["Ga", 0.1261, 0.5148, 0.7388], ["O", 0.2792, 0.5125, 0.7174], ["O", 0.4972, 0.0155, 0.87], ["Ga", 0.0469, 0.7609, 0.7671], ["Hf", 0.8285, 0.8458, 0.8424], ["O", 0.44, 0.3545, 0.7361], ["O", 0.1865, 0.951, 0.7608], ["O", 0.6486, 0.823, 0.7651], ["O", 0.3649, 0.9794, 0.7151], ["Ga", 0.3166, 0.4814, 0.6443], ["O", 0.3861, 0.1717, 0.6216], ["O", 0.8354, 0.6754, 0.6203], ["O", 0.9884, 0.1063, 0.7552], ["O", 0.2499, 0.5095, 0.9152], ["O", 0.218, 0.7728, 0.8346], ["O", 0.9137, 0.809, 0.7579], ["Ga", 0.1504, 0.3487, 0.8932], ["O", 0.8005, 0.9761, 0.7174], ["O", 0.1912, 0.5076, 0.823], ["O", 0.0457, 0.8858, 0.7103], ["Ga", 0.7253, 0.3744, 0.8328], ["O", 0.3405, 0.8256, 0.6651], ["O", 0.4556, 0.4686, 0.6203], ["Ga", 0.4888, 0.7924, 0.784], ["Ga", 0.873, 0.2845, 0.9036], ["O", 0.0042, 0.0072, 0.9618], ["O", 0.0043, 0.5349, 0.6208], ["Ga", 0.7929, 0.3426, 0.7087], ["O", 0.6599, 0.8244, 0.6189], ["O", 0.9509, 0.3474, 0.7266], ["O", 0.3459, 0.6741, 0.6198], ["Ga", 0.6864, 0.1776, 0.6457], ["O", 0.7404, 0.9187, 0.8661], ["Ga", 0.1408, 0.8909, 0.8297], ["O", 0.4994, 0.827, 0.7081], ["Ga", 0.7649, 0.755, 0.7815], ["O", 0.3262, 0.6351, 0.9626], ["O", 0.9695, 0.0027, 0.6194], ["O", 0.0267, 0.2428, 0.8124], ["O", 0.155, 0.3309, 0.6211], ["O", 0.008, 0.4935, 0.9627], ["O", 0.624, 0.3394, 0.8652], ["Ga", 0.8233, 0.8286, 0.6313], ["O", 0.5068, 0.0028, 0.9612], ["O", 0.3448, 0.3278, 0.7991], ["Hf", 0.4831, 0.6477, 0.9357], ["Ga", 0.2072, 0.3792, 0.798], ["Ga", 0.6385, 0.9798, 0.9445], ["Ga", 0.2819, 0.3595, 0.7328], ["Ga", 0.9951, 0.1794, 0.6345], ["O", 0.2725, 0.303, 0.8805], ["O", 0.521, 0.125, 0.6665], ["O", 0.6413, 0.5685, 0.7717], ["O", 0.5861, 0.3608, 0.8103], ["O", 0.9947, 0.33, 0.8714], ["O", 0.4684, 0.5036, 0.8445], ["Ga", 0.5758, 0.1864, 0.8899], ["Ga", 0.5113, 0.8273, 0.6414], ["O", 0.029, 0.6758, 0.6656], ["O", 0.5146, 0.9909, 0.6214], ["O", 0.6956, 0.1328, 0.9058], ["O", 0.7178, 0.6726, 0.8197], ["O", 0.437, 0.7659, 0.857], ["Ga", 0.6365, 0.1123, 0.7951], ["Ga", 0.9932, 0.1525, 0.9501], ["O", 0.445, 0.6257, 0.8008], ["O", 0.0769, 0.6053, 0.7701], ["O", 0.1826, 0.3999, 0.7617], ["O", 0.1745, 0.1754, 0.7172], ["Ga", 0.0599, 0.9996, 0.7392], ["Ga", 0.1809, 0.6716, 0.6407], ["Ga", 0.819, 0.9868, 0.68], ["O", 0.6729, 0.354, 0.9618], ["O", 0.2135, 0.8429, 0.6209], ["Ga", 0.6184, 0.493, 0.7363], ["O", 0.5344, 0.5656, 0.904], ["O", 0.7569, 0.4722, 0.7214], ["O", 0.0202, 0.9051, 0.8525], ["Ga", 0.6259, 0.6355, 0.6769], ["O", 0.551, 0.8424, 0.9158], ["O", 0.3239, 0.0427, 0.8249], ["Ga", 0.5816, 0.9046, 0.88], ["Ga", 0.9141, 0.0982, 0.789], ["Hf", 0.1681, 0.8343, 0.6934], ["O", 0.924, 0.4777, 0.8282], ["Hf", 0.4752, 0.4061, 0.88], ["Ga", 0.951, 0.3249, 0.8347], ["O", 0.6798, 0.3382, 0.6231], ["O", 0.4968, 0.2744, 0.9102], ["O", 0.7896, 0.8115, 0.6685], ["O", 0.6682, 0.9978, 0.6646], ["O", 0.4789, 0.6574, 0.664], ["Ga", 0.4994, 0.3197, 0.9476], ["Ga", 0.1596, 0.4869, 0.9484], ["Ga", 0.3268, 0.6629, 0.6934], ["O", 0.4984, 0.4924, 0.9593], ["O", 0.3322, 0.3272, 0.6645], ["Ga", 0.0912, 0.6197, 0.811], ["O", 0.2068, 0.5418, 0.6632], ["O", 0.6495, 0.4951, 0.6616], ["O", 0.1385, 0.3235, 0.9646], ["O", 0.6287, 0.6483, 0.7148]]}, "structure_after_r2scan": {"lattice_angstrom": [[9.567, 5.524, 0.0], [-9.567, 5.524, 0.0], [0.0, 0.0, 48.115]], "sites_fractional": [["Ga", 0.002, 0.5047, 0.5833], ["Ga", 0.1726, 0.8376, 0.584], ["Ga", 0.0015, 0.0036, 0.5814], ["Ga", 0.1694, 0.3385, 0.5828], ["Ga", 0.3353, 0.6709, 0.5819], ["Ga", 0.3424, 0.1722, 0.5844], ["Ga", 0.4977, 0.5026, 0.5832], ["Ga", 0.6646, 0.8358, 0.5808], ["Ga", 0.5007, 0.0002, 0.5831], ["Ga", 0.6692, 0.3357, 0.5844], ["Ga", 0.8348, 0.6672, 0.5818], ["Ga", 0.8314, 0.1699, 0.5831], ["N", 0.1679, 0.6698, 0.5694], ["N", 0.3367, 0.0048, 0.5699], ["N", 0.1725, 0.1706, 0.5709], ["N", 0.333, 0.503, 0.5691], ["N", 0.5003, 0.8363, 0.5685], ["N", 0.505, 0.339, 0.5702], ["N", 0.6667, 0.6678, 0.5696], ["N", 0.8337, 0.0045, 0.569], ["N", 0.6663, 0.1689, 0.5701], ["N", 0.834, 0.501, 0.5697], ["N", 0.0037, 0.8365, 0.5702], ["N", 0.0002, 0.3361, 0.5702], ["Ga", 0.1667, 0.6671, 0.5293], ["Ga", 0.3338, 0.0007, 0.5295], ["Ga", 0.1685, 0.1676, 0.5296], ["Ga", 0.3333, 0.5004, 0.5289], ["Ga", 0.4997, 0.8339, 0.5285], ["Ga", 0.501, 0.334, 0.5297], ["Ga", 0.6662, 0.6661, 0.5291], ["Ga", 0.8332, 0.001, 0.5288], ["Ga", 0.6664, 0.167, 0.5295], ["Ga", 0.8331, 0.4995, 0.5293], ["Ga", 0.0011, 0.8336, 0.5293], ["Ga", 1.0, 0.3339, 0.5295], ["N", 0.0, 0.5, 0.5159], ["N", 0.1667, 0.8333, 0.5159], ["N", 0.0, 0.0, 0.5159], ["N", 0.1667, 0.3333, 0.5159], ["N", 0.3333, 0.6667, 0.5159], ["N", 0.3333, 0.1667, 0.5159], ["N", 0.5, 0.5, 0.5159], ["N", 0.6667, 0.8333, 0.5159], ["N", 0.5, 0.0, 0.5159], ["N", 0.6667, 0.3333, 0.5159], ["N", 0.8333, 0.6667, 0.5159], ["N", 0.8333, 0.1667, 0.5159], ["Ga", 0.0, 0.5, 0.4752], ["Ga", 0.1667, 0.8333, 0.4752], ["Ga", 0.0, 0.0, 0.4752], ["Ga", 0.1667, 0.3333, 0.4752], ["Ga", 0.3333, 0.6667, 0.4752], ["Ga", 0.3333, 0.1667, 0.4752], ["Ga", 0.5, 0.5, 0.4752], ["Ga", 0.6667, 0.8333, 0.4752], ["Ga", 0.5, 0.0, 0.4752], ["Ga", 0.6667, 0.3333, 0.4752], ["Ga", 0.8333, 0.6667, 0.4752], ["Ga", 0.8333, 0.1667, 0.4752], ["N", 0.1667, 0.6667, 0.4619], ["N", 0.3333, 1.0, 0.4619], ["N", 0.1667, 0.1667, 0.4619], ["N", 0.3333, 0.5, 0.4619], ["N", 0.5, 0.8333, 0.4619], ["N", 0.5, 0.3333, 0.4619], ["N", 0.6667, 0.6667, 0.4619], ["N", 0.8333, 1.0, 0.4619], ["N", 0.6667, 0.1667, 0.4619], ["N", 0.8333, 0.5, 0.4619], ["N", 0.0, 0.8333, 0.4619], ["N", 1.0, 0.3333, 0.4619], ["Ga", 0.1667, 0.6667, 0.4212], ["Ga", 0.3333, 1.0, 0.4212], ["Ga", 0.1667, 0.1667, 0.4212], ["Ga", 0.3333, 0.5, 0.4212], ["Ga", 0.5, 0.8333, 0.4212], ["Ga", 0.5, 0.3333, 0.4212], ["Ga", 0.6667, 0.6667, 0.4212], ["Ga", 0.8333, 1.0, 0.4212], ["Ga", 0.6667, 0.1667, 0.4212], ["Ga", 0.8333, 0.5, 0.4212], ["Ga", 0.0, 0.8333, 0.4212], ["Ga", 1.0, 0.3333, 0.4212], ["N", 0.0, 0.5, 0.4079], ["N", 0.1667, 0.8333, 0.4079], ["N", 0.0, 0.0, 0.4079], ["N", 0.1667, 0.3333, 0.4079], ["N", 0.3333, 0.6667, 0.4079], ["N", 0.3333, 0.1667, 0.4079], ["N", 0.5, 0.5, 0.4079], ["N", 0.6667, 0.8333, 0.4079], ["N", 0.5, 0.0, 0.4079], ["N", 0.6667, 0.3333, 0.4079], ["N", 0.8333, 0.6667, 0.4079], ["N", 0.8333, 0.1667, 0.4079], ["Ga", 0.0, 0.5, 0.3672], ["Ga", 0.1667, 0.8333, 0.3672], ["Ga", 0.0, 0.0, 0.3672], ["Ga", 0.1667, 0.3333, 0.3672], ["Ga", 0.3333, 0.6667, 0.3672], ["Ga", 0.3333, 0.1667, 0.3672], ["Ga", 0.5, 0.5, 0.3672], ["Ga", 0.6667, 0.8333, 0.3672], ["Ga", 0.5, 0.0, 0.3672], ["Ga", 0.6667, 0.3333, 0.3672], ["Ga", 0.8333, 0.6667, 0.3672], ["Ga", 0.8333, 0.1667, 0.3672], ["N", 0.1667, 0.6667, 0.3539], ["N", 0.3333, 1.0, 0.3539], ["N", 0.1667, 0.1667, 0.3539], ["N", 0.3333, 0.5, 0.3539], ["N", 0.5, 0.8333, 0.3539], ["N", 0.5, 0.3333, 0.3539], ["N", 0.6667, 0.6667, 0.3539], ["N", 0.8333, 1.0, 0.3539], ["N", 0.6667, 0.1667, 0.3539], ["N", 0.8333, 0.5, 0.3539], ["N", 0.0, 0.8333, 0.3539], ["N", 1.0, 0.3333, 0.3539], ["H", 0.3333, 1.0, 0.3327], ["H", 0.1667, 0.1667, 0.3327], ["H", 0.3333, 0.5, 0.3327], ["H", 0.5, 0.8333, 0.3327], ["H", 0.6667, 0.6667, 0.3327], ["H", 0.6667, 0.1667, 0.3327], ["H", 0.8333, 0.5, 0.3327], ["H", 0.0, 0.8333, 0.3327], ["H", 1.0, 0.3333, 0.3327], ["Ga", 0.9978, 0.4939, 0.0015], ["Ga", 0.1648, 0.8313, 0.0059], ["Ga", 0.9987, 0.9969, 0.9992], ["Ga", 0.1651, 0.3278, 0.0023], ["Ga", 0.3363, 0.6653, 0.0008], ["Ga", 0.3313, 0.1663, 0.9994], ["Ga", 0.4991, 0.4967, 0.9988], ["Ga", 0.6639, 0.8268, 0.9993], ["Ga", 0.4985, 0.9979, 0.9987], ["Ga", 0.6658, 0.3318, 0.0004], ["Ga", 0.8341, 0.6607, 0.997], ["Ga", 0.8258, 0.1577, 0.9998], ["N", 0.1669, 0.6639, 0.0132], ["N", 0.3324, 0.9983, 0.0131], ["N", 0.1648, 0.162, 0.0142], ["N", 0.3334, 0.4968, 0.0136], ["N", 0.4991, 0.8314, 0.0136], ["N", 0.5003, 0.3329, 0.0136], ["N", 0.6681, 0.6623, 0.012], ["N", 0.8294, 0.9934, 0.0133], ["N", 0.6647, 0.1649, 0.0132], ["N", 0.8339, 0.497, 0.0137], ["N", 0.9969, 0.8294, 0.0129], ["N", 0.9943, 0.3257, 0.0139], ["Ga", 0.167, 0.6653, 0.0546], ["Ga", 0.3352, 0.0017, 0.0541], ["Ga", 0.1665, 0.1658, 0.0541], ["Ga", 0.3342, 0.4994, 0.054], ["Ga", 0.5006, 0.8337, 0.0537], ["Ga", 0.5003, 0.334, 0.0537], ["Ga", 0.667, 0.666, 0.0529], ["Ga", 0.8326, 0.9991, 0.0536], ["Ga", 0.6669, 0.1669, 0.0536], ["Ga", 0.8328, 0.4999, 0.0538], ["Ga", 0.9975, 0.8328, 0.054], ["Ga", 0.9985, 0.3315, 0.0542], ["N", 0.0, 0.5, 0.0673], ["N", 0.1667, 0.8333, 0.0673], ["N", 0.0, 0.0, 0.0673], ["N", 0.1667, 0.3333, 0.0673], ["N", 0.3333, 0.6667, 0.0673], ["N", 0.3333, 0.1667, 0.0673], ["N", 0.5, 0.5, 0.0673], ["N", 0.6667, 0.8333, 0.0673], ["N", 0.5, 0.0, 0.0673], ["N", 0.6667, 0.3333, 0.0673], ["N", 0.8333, 0.6667, 0.0673], ["N", 0.8333, 0.1667, 0.0673], ["Ga", 0.0, 0.5, 0.108], ["Ga", 0.1667, 0.8333, 0.108], ["Ga", 0.0, 0.0, 0.108], ["Ga", 0.1667, 0.3333, 0.108], ["Ga", 0.3333, 0.6667, 0.108], ["Ga", 0.3333, 0.1667, 0.108], ["Ga", 0.5, 0.5, 0.108], ["Ga", 0.6667, 0.8333, 0.108], ["Ga", 0.5, 0.0, 0.108], ["Ga", 0.6667, 0.3333, 0.108], ["Ga", 0.8333, 0.6667, 0.108], ["Ga", 0.8333, 0.1667, 0.108], ["N", 0.1667, 0.6667, 0.1213], ["N", 0.3333, 1.0, 0.1213], ["N", 0.1667, 0.1667, 0.1213], ["N", 0.3333, 0.5, 0.1213], ["N", 0.5, 0.8333, 0.1213], ["N", 0.5, 0.3333, 0.1213], ["N", 0.6667, 0.6667, 0.1213], ["N", 0.8333, 1.0, 0.1213], ["N", 0.6667, 0.1667, 0.1213], ["N", 0.8333, 0.5, 0.1213], ["N", 0.0, 0.8333, 0.1213], ["N", 1.0, 0.3333, 0.1213], ["Ga", 0.1667, 0.6667, 0.1619], ["Ga", 0.3333, 1.0, 0.1619], ["Ga", 0.1667, 0.1667, 0.1619], ["Ga", 0.3333, 0.5, 0.1619], ["Ga", 0.5, 0.8333, 0.1619], ["Ga", 0.5, 0.3333, 0.1619], ["Ga", 0.6667, 0.6667, 0.1619], ["Ga", 0.8333, 1.0, 0.1619], ["Ga", 0.6667, 0.1667, 0.1619], ["Ga", 0.8333, 0.5, 0.1619], ["Ga", 0.0, 0.8333, 0.1619], ["Ga", 1.0, 0.3333, 0.1619], ["N", 0.0, 0.5, 0.1752], ["N", 0.1667, 0.8333, 0.1752], ["N", 0.0, 0.0, 0.1752], ["N", 0.1667, 0.3333, 0.1752], ["N", 0.3333, 0.6667, 0.1752], ["N", 0.3333, 0.1667, 0.1752], ["N", 0.5, 0.5, 0.1752], ["N", 0.6667, 0.8333, 0.1752], ["N", 0.5, 0.0, 0.1752], ["N", 0.6667, 0.3333, 0.1752], ["N", 0.8333, 0.6667, 0.1752], ["N", 0.8333, 0.1667, 0.1752], ["Ga", 0.0, 0.5, 0.2159], ["Ga", 0.1667, 0.8333, 0.2159], ["Ga", 0.0, 0.0, 0.2159], ["Ga", 0.1667, 0.3333, 0.2159], ["Ga", 0.3333, 0.6667, 0.2159], ["Ga", 0.3333, 0.1667, 0.2159], ["Ga", 0.5, 0.5, 0.2159], ["Ga", 0.6667, 0.8333, 0.2159], ["Ga", 0.5, 0.0, 0.2159], ["Ga", 0.6667, 0.3333, 0.2159], ["Ga", 0.8333, 0.6667, 0.2159], ["Ga", 0.8333, 0.1667, 0.2159], ["N", 0.1667, 0.6667, 0.2292], ["N", 0.3333, 1.0, 0.2292], ["N", 0.1667, 0.1667, 0.2292], ["N", 0.3333, 0.5, 0.2292], ["N", 0.5, 0.8333, 0.2292], ["N", 0.5, 0.3333, 0.2292], ["N", 0.6667, 0.6667, 0.2292], ["N", 0.8333, 1.0, 0.2292], ["N", 0.6667, 0.1667, 0.2292], ["N", 0.8333, 0.5, 0.2292], ["N", 0.0, 0.8333, 0.2292], ["N", 1.0, 0.3333, 0.2292], ["H", 0.3333, 1.0, 0.2504], ["H", 0.1667, 0.1667, 0.2504], ["H", 0.3333, 0.5, 0.2504], ["H", 0.5, 0.8333, 0.2504], ["H", 0.6667, 0.6667, 0.2504], ["H", 0.6667, 0.1667, 0.2504], ["H", 0.8333, 0.5, 0.2504], ["H", 0.0, 0.8333, 0.2504], ["H", 1.0, 0.3333, 0.2504], ["O", 0.7778, 0.1417, 0.773], ["Ga", 0.8489, 0.1597, 0.736], ["Hf", 0.8524, 0.527, 0.6482], ["O", 0.813, 0.1221, 0.9607], ["O", 0.8111, 0.351, 0.6701], ["O", 0.8631, 0.4368, 0.9118], ["O", 0.8509, 0.9465, 0.8061], ["O", 0.0015, 0.233, 0.9161], ["O", 0.748, 0.2322, 0.8255], ["O", 0.3644, 0.8309, 0.7655], ["O", 0.6273, 0.8078, 0.9615], ["O", 0.8378, 0.1831, 0.6225], ["Ga", 0.4841, 0.3495, 0.6431], ["O", 0.2251, 0.0183, 0.6676], ["Ga", 0.197, 0.1607, 0.6807], ["O", 0.3441, 0.1853, 0.9627], ["O", 0.0023, 0.1283, 0.6704], ["Ga", 0.4102, 0.2147, 0.8021], ["O", 0.8638, 0.6514, 0.9604], ["Ga", 0.5409, 0.5228, 0.8066], ["Ga", 0.6325, 0.8173, 0.7274], ["O", 0.6882, 0.1553, 0.7171], ["O", 0.4918, 0.1405, 0.777], ["Ga", 0.3625, 0.9856, 0.7537], ["O", 0.0219, 0.7651, 0.806], ["Ga", 0.847, 0.4943, 0.9457], ["O", 0.5391, 0.9507, 0.8113], ["Ga", 0.4047, 0.9219, 0.8387], ["Ga", 0.3599, 0.0119, 0.6427], ["Ga", 0.5293, 0.0178, 0.6971], ["O", 0.1747, 0.6827, 0.7149], ["Ga", 0.3804, 0.6207, 0.8377], ["Ga", 0.1226, 0.524, 0.7393], ["O", 0.2757, 0.5191, 0.7175], ["O", 0.4972, 0.0275, 0.8701], ["Ga", 0.0467, 0.7745, 0.768], ["Hf", 0.8295, 0.8602, 0.8429], ["O", 0.4359, 0.3643, 0.7383], ["O", 0.1866, 0.965, 0.7617], ["O", 0.6474, 0.834, 0.7653], ["O", 0.3635, 0.9875, 0.7153], ["Ga", 0.3168, 0.4901, 0.6444], ["O", 0.3895, 0.1783, 0.6221], ["O", 0.8348, 0.6778, 0.6206], ["O", 0.9876, 0.1177, 0.7553], ["O", 0.2486, 0.5098, 0.915], ["O", 0.2184, 0.7866, 0.8352], ["O", 0.9134, 0.8223, 0.7586], ["Ga", 0.15, 0.3507, 0.8925], ["O", 0.7997, 0.9833, 0.7176], ["O", 0.1902, 0.5201, 0.8235], ["O", 0.0462, 0.8942, 0.7111], ["Ga", 0.7273, 0.3878, 0.8328], ["O", 0.3399, 0.832, 0.6655], ["O", 0.4547, 0.4734, 0.6205], ["Ga", 0.4889, 0.8063, 0.7842], ["Ga", 0.8732, 0.2842, 0.9032], ["O", 0.0024, 0.0062, 0.9618], ["O", 0.0053, 0.5397, 0.621], ["Ga", 0.7887, 0.3486, 0.7093], ["O", 0.6607, 0.8282, 0.6193], ["O", 0.9471, 0.3564, 0.7274], ["O", 0.3459, 0.6774, 0.6201], ["Ga", 0.6892, 0.184, 0.6461], ["O", 0.7417, 0.9327, 0.8668], ["Ga", 0.1425, 0.9061, 0.8304], ["O", 0.4968, 0.8334, 0.7087], ["Ga", 0.7647, 0.7683, 0.7823], ["O", 0.3232, 0.6347, 0.9626], ["O", 0.9708, 0.0047, 0.6197], ["O", 0.0276, 0.255, 0.8125], ["O", 0.1558, 0.3349, 0.6215], ["O", 0.0052, 0.4907, 0.9626], ["O", 0.6287, 0.3513, 0.8657], ["Ga", 0.8233, 0.8313, 0.6316], ["O", 0.5055, 0.0015, 0.9615], ["O", 0.3441, 0.3411, 0.7995], ["Hf", 0.4805, 0.6494, 0.9354], ["Ga", 0.2075, 0.3928, 0.7984], ["Ga", 0.6368, 0.979, 0.9446], ["Ga", 0.2777, 0.3678, 0.7334], ["Ga", 0.9975, 0.1813, 0.6346], ["O", 0.2733, 0.3056, 0.8803], ["O", 0.5221, 0.1298, 0.6666], ["O", 0.6425, 0.5811, 0.7725], ["O", 0.5848, 0.3732, 0.8113], ["O", 0.9948, 0.3355, 0.8712], ["O", 0.4659, 0.5149, 0.8449], ["Ga", 0.5784, 0.1966, 0.8901], ["Ga", 0.513, 0.8324, 0.6415], ["O", 0.028, 0.6811, 0.666], ["O", 0.5134, 0.9921, 0.6216], ["O", 0.6941, 0.136, 0.9057], ["O", 0.7178, 0.6858, 0.8206], ["O", 0.4374, 0.7786, 0.8571], ["Ga", 0.6367, 0.1265, 0.7951], ["Ga", 0.9926, 0.1515, 0.9496], ["O", 0.4446, 0.6394, 0.8011], ["O", 0.0748, 0.6172, 0.7708], ["O", 0.1795, 0.4108, 0.7621], ["O", 0.1749, 0.1836, 0.7177], ["Ga", 0.0581, 0.009, 0.7397], ["Ga", 0.1799, 0.6775, 0.641], ["Ga", 0.8192, 0.9912, 0.6802], ["O", 0.6708, 0.3556, 0.9618], ["O", 0.2129, 0.8478, 0.6213], ["Ga", 0.6146, 0.5017, 0.7374], ["O", 0.5331, 0.568, 0.9041], ["O", 0.7491, 0.4756, 0.7222], ["O", 0.0215, 0.9209, 0.8529], ["Ga", 0.6257, 0.64, 0.6773], ["O", 0.5494, 0.8451, 0.9157], ["O", 0.325, 0.0573, 0.8252], ["Ga", 0.5813, 0.9162, 0.8803], ["Ga", 0.9138, 0.1114, 0.7891], ["Hf", 0.1668, 0.8412, 0.6937], ["O", 0.9259, 0.4919, 0.8291], ["Hf", 0.4755, 0.4121, 0.8794], ["Ga", 0.9537, 0.3392, 0.8345], ["O", 0.6888, 0.3418, 0.623], ["O", 0.4959, 0.281, 0.9102], ["O", 0.7897, 0.8156, 0.6689], ["O", 0.6688, 0.0023, 0.6649], ["O", 0.4796, 0.6636, 0.6644], ["Ga", 0.4973, 0.3234, 0.9475], ["Ga", 0.158, 0.4863, 0.9481], ["Ga", 0.3249, 0.6696, 0.6938], ["O", 0.4961, 0.4944, 0.9594], ["O", 0.3306, 0.3335, 0.6651], ["Ga", 0.0914, 0.6342, 0.8115], ["O", 0.2059, 0.5485, 0.6636], ["O", 0.6474, 0.4984, 0.6617], ["O", 0.1364, 0.3226, 0.9643], ["O", 0.6268, 0.6552, 0.7152]]}, "definitions": "The barrier for holes is the channel's valence edge less the insulator's, and that for electrons is the insulator's conduction edge less the channel's. By our own rule, the glass's valence edge passes over one filled level for every 20 anions, which in oxides usually puts it 0.2 to 0.7 eV under the highest, and with nitrogen can put it further. Its conduction edge passes over up to as many empty levels that are spread over fewer than ten atoms.", "run_times": ["r²SCAN and HSE06 on the channel's crystal (4 atoms): 11 s on 16 vCPUs (Intel Xeon).", "melt, quench and vibrations of the glass with PET-MAD, 6 runs (120 atoms): 2,593 to 2,874 s each on 4 vCPUs (AMD EPYC).", "r²SCAN relaxation of the glass in the DFT code, 6 runs (120 atoms): 208 to 909 s each on 16 vCPUs (AMD EPYC, Intel Xeon).", "levels of the glass in the DFT code, once with HSE06 and twice with dielectric-dependent PBE0, 6 runs (120 atoms): 415 to 1,217 s each on 16 vCPUs (AMD EPYC, Intel Xeon).", "melt and quench of the insulator on the channel with PET-MAD, 10 runs (302 atoms): 1,265 to 1,930 s each on 16 vCPUs (AMD EPYC).", "r²SCAN relaxation of the stack in the DFT code, 10 runs (392 atoms): 365 to 1,472 s each on 16 vCPUs (AMD EPYC, Intel Xeon)."]}